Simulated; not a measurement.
{"material": "amorphous SiO₂/largely crystalline HfO₂ with an oxide layer of 50% Al and 50% Eu", "family": "dipole layers between amorphous silica and largely crystalline hafnia", "design": {"dopant": "Eu", "codopant": "Al", "share": 50}, "added_cations_1e14_per_cm2": {"Al": 3.63, "Eu": 3.63}, "method": "Learned potentials made this structure. NEP89 quenched the two films, and PET-MAD relaxed them, and then, with every mass set to 25 u, melted the middle of the stack at 5000 K, held it at 3200 K for 4.5 ps, cooled it to 1400 K in 9 ps and then to 100 K, and relaxed it. r²SCAN in VASP at 420 eV (PAW, Γ point, dipole correction) then relaxed it for up to 12 steps, towards 0.12 eV/Å. Atoms tagged 0 stayed where the potentials put them, and those tagged 2 moved as one body. A threshold shift is the vacuum step of a blank, which is the same stack with a layer of HfO₂, less this stack's. The learned potential is poor for open 4f shells, so it melted Y in place of Eu, and only the DFT relaxation tells the two apart. There Eu is trivalent, with its 4f electrons held in the core, so their levels are left out of the gap. Our DFT code has no PAW file of Eu, Gd or Yb with 4f in the core, so VASP calculated these cells. The undoped ones are our DFT code's.", "check_against_measurements": "This method missed its check: for six elements, differences between mean shifts were 0.32 V off, where 0.25 was allowed and predicting no change gives 0.44. That supports a large change's direction, and not its size. The other quantities are unchecked. Measured with Al alone, in other stacks: +40 mV for each 10¹⁴/cm² (Suarez-Segovia et al., IEEE Electron Device Letters), and +0.12 V for 0.56 nm of its oxide (Zheng et al., IEEE Transactions on Electron Devices, 2022). No measured shift was compared for Eu.", "limits": "There is no silicon channel, gate metal or fixed charge, and the layer was put at the interface by hand. The potentials have no explicit long-range electrostatics. PET-MAD's energies favour large dipoles more than r²SCAN's do, so it probably exaggerates differences between layers. The slab's free faces can set its gap. The melt's height is fixed by an assumed volume for each oxide, which the added thickness mostly repeats.", "note": "This is one small glass. Its step scatters from glass to glass by 0.6 to 1.2 V, depending on the layer, so only the mean of many is a prediction. A state's shares are of its weight inside VASP's PAW spheres, and another division would give other shares.", "zero_of_the_shifts": "The blank only adds HfO₂ to HfO₂, which should shift nothing, yet its vacuum step lies 0.26 ± 0.05 V from that of the stack with no layer, for an unknown cause. So the zero of these shifts is unsure by about that much, and those from the blank were mostly more negative than the measured ones. This layer's mean shift is negative from the blank and positive from the stack with no layer, so the calculation doesn't show which way it moves a threshold.", "threshold_shift_of_all_cells_V": {"mean": -0.202, "standard_error": 0.072, "cells": 128, "mean_from_the_stack_with_no_layer": 0.062}, "r2SCAN": {"vacuum_step_hafnia_less_silica_eV": -1.656, "slab_gap_eV": 4.333, "highest_filled_state_shares": {"O": 0.89, "Si": 0.0, "Hf": 0.04, "Eu": 0.07, "Al": 0.0}, "lowest_empty_state_shares": {"O": 0.14, "Si": 0.0, "Hf": 0.85, "Eu": 0.01, "Al": 0.01}, "threshold_shift_V": 0.361, "largest_force_left_eV_per_angstrom": 0.058, "dopants": {"Al": {"effective_coordination_number": 4.24, "oxygen_bond_angstrom": 1.806, "share_of_its_oxygens_on_Si": 0.44, "share_of_its_oxygens_on_Hf": 0.61}, "Eu": {"effective_coordination_number": 5.46, "oxygen_bond_angstrom": 2.335, "share_of_its_oxygens_on_Si": 0.41, "share_of_its_oxygens_on_Hf": 0.82}}, "Si_O_Si_bridges": 38, "oxygens_on_one_Si": 20, "O_O_bonds": 0}, "structure_from_the_learned_potentials": {"cell_angstrom": [10.5, 10.5, 29.0], "elements": "O O Si O O O O Si O O O Si O O O Si O Si Si O O O O O O O Si O Si Si O O O Si O O Si O Si O Si O O O O Si O O Si O Si O O O O Si O O Si O O Si Si O O Si Si O Si Si O O O O Hf O O O O O O O O O Hf Hf O Hf Hf O O Hf O Hf O O O Hf O Hf Hf O O O O O O Hf Hf O O O Hf Hf O O Hf O Hf O O Hf O O O Hf O O O O Hf Hf O Hf O O O Hf O O O O Hf Hf Eu O O O O Al Al O O Eu O O Al Al Eu Eu O O O O", "tags": "10001001100001100100101100100110101011111001100111110011100001001111001122121112221222121112211211212121222122111212121122221221111222112111212111111111111111111111", "positions_angstrom": [[6.348, 9.047, 10.036], [10.329, 9.98, 5.578], [3.38, 1.358, 6.281], [6.757, 5.049, 8.475], [0.871, 9.454, 9.948], [6.169, 8.656, 5.778], [4.841, 9.188, 7.96], [1.119, 6.418, 13.005], [2.656, 7.8, 10.518], [3.032, 5.545, 5.353], [8.821, 7.913, 5.654], [7.364, 7.682, 6.321], [7.902, 3.769, 6.506], [8.399, 7.504, 10.525], [9.925, 6.077, 12.548], [0.332, 0.782, 6.396], [10.494, 8.426, 7.686], [4.453, 2.009, 9.234], [10.331, 9.633, 8.776], [9.469, 2.91, 8.502], [9.359, 4.128, 10.852], [4.723, 3.605, 9.102], [4.494, 5.938, 10.28], [5.701, 0.948, 9.128], [10.488, 4.592, 6.798], [1.016, 7.548, 5.387], [10.368, 3.353, 9.803], [3.54, 8.05, 6.015], [9.413, 3.357, 6.942], [6.377, 6.641, 17.344], [1.25, 8.002, 13.073], [0.295, 0.471, 8.0], [4.125, 1.843, 10.87], [10.304, 8.426, 6.056], [4.815, 6.584, 17.82], [1.853, 0.997, 5.961], [2.346, 9.382, 10.557], [4.826, 9.648, 17.725], [4.495, 1.344, 12.4], [4.193, 7.536, 12.581], [9.523, 4.381, 12.421], [9.912, 2.078, 6.074], [6.963, 6.157, 6.018], [6.484, 4.591, 11.031], [0.885, 4.538, 9.265], [3.625, 4.202, 6.119], [1.872, 6.428, 7.518], [0.624, 2.214, 10.638], [7.755, 8.462, 9.408], [3.712, 10.006, 9.964], [5.607, 4.845, 9.687], [0.058, 3.493, 13.203], [3.558, 1.579, 7.888], [3.666, 2.724, 5.43], [5.816, 2.12, 13.03], [5.186, 9.91, 9.315], [1.164, 5.818, 14.461], [4.324, 0.111, 5.814], [2.386, 6.914, 6.035], [5.187, 4.408, 6.487], [7.48, 7.823, 7.921], [8.455, 10.149, 14.287], [4.714, 9.126, 6.359], [2.556, 3.998, 7.343], [9.661, 9.996, 15.332], [6.585, 5.062, 12.572], [3.493, 6.706, 11.361], [8.025, 9.576, 17.794], [6.7, 4.818, 6.864], [1.29, 4.928, 7.754], [7.121, 6.576, 12.833], [8.792, 9.713, 9.246], [6.415, 5.639, 23.583], [1.165, 8.393, 21.822], [2.8, 9.195, 13.611], [1.156, 5.666, 21.631], [6.932, 10.04, 14.987], [5.856, 1.418, 18.46], [8.38, 8.894, 13.212], [4.669, 8.395, 21.81], [4.667, 0.42, 21.625], [6.415, 0.389, 23.578], [8.13, 3.358, 18.563], [2.912, 5.641, 23.576], [9.917, 9.513, 22.12], [8.163, 1.676, 23.215], [6.579, 3.354, 15.222], [8.164, 6.925, 23.212], [9.624, 2.5, 17.432], [4.586, 3.853, 18.046], [1.311, 3.94, 18.078], [4.665, 1.678, 23.209], [4.663, 3.144, 21.82], [4.792, 0.098, 19.522], [6.312, 4.735, 20.021], [9.914, 8.078, 23.647], [2.846, 6.784, 19.4], [8.296, 8.616, 19.431], [6.412, 8.081, 23.634], [4.375, 5.328, 19.427], [4.664, 6.93, 23.204], [4.784, 1.917, 16.08], [6.412, 2.83, 23.644], [3.764, 8.44, 15.208], [1.16, 3.141, 21.819], [9.912, 5.636, 23.583], [8.171, 8.39, 21.822], [4.527, 3.282, 14.556], [9.91, 4.26, 22.112], [9.911, 2.828, 23.64], [0.775, 1.671, 16.534], [0.04, 1.772, 19.197], [6.42, 3.149, 17.309], [2.911, 4.261, 22.112], [6.521, 7.49, 16.02], [2.918, 8.08, 23.633], [1.178, 0.052, 19.354], [9.918, 0.388, 23.591], [1.113, 4.876, 16.151], [7.169, 7.072, 18.747], [2.912, 2.83, 23.639], [2.918, 9.513, 22.108], [8.17, 0.414, 21.634], [4.666, 5.665, 21.627], [6.426, 9.516, 20.026], [1.163, 1.677, 23.211], [2.919, 0.389, 23.576], [7.032, 5.153, 17.345], [7.954, 4.1, 13.054], [2.896, 3.905, 15.602], [6.584, 0.025, 16.94], [6.415, 4.262, 22.114], [8.161, 3.137, 21.82], [1.162, 6.927, 23.211], [10.029, 9.506, 19.981], [2.565, 1.662, 19.304], [8.162, 5.664, 21.63], [1.036, 5.902, 19.301], [9.804, 4.116, 16.318], [2.963, 9.63, 19.896], [1.16, 0.418, 21.63], [2.66, 4.294, 20.062], [6.421, 9.513, 22.109], [8.176, 5.208, 19.353], [5.794, 8.177, 14.112], [7.887, 1.629, 16.728], [10.18, 4.355, 19.997], [3.337, 2.198, 13.254], [9.64, 6.817, 19.304], [0.711, 0.011, 15.954], [1.264, 3.033, 19.703], [5.265, 4.835, 13.434], [2.124, 10.257, 11.906], [3.141, 8.112, 17.44], [1.343, 6.482, 17.31], [8.491, 1.171, 13.653], [7.357, 2.481, 13.881], [8.571, 7.439, 12.236], [3.012, 2.407, 17.27], [1.199, 1.704, 12.64], [4.543, 10.3, 12.921], [1.43, 9.744, 17.456], [2.262, 5.774, 12.015], [1.725, 0.083, 14.519]]}, "structure_after_r2SCAN": {"cell_angstrom": [10.5, 10.5, 29.0], "elements": "O O Si O O O O Si O O O Si O O O Si O Si Si O O O O O O O Si O Si Si O O O Si O O Si O Si O Si O O O O Si O O Si O Si O O O O Si O O Si O O Si Si O O Si Si O Si Si O O O O Hf O O O O O O O O O Hf Hf O Hf Hf O O Hf O Hf O O O Hf O Hf Hf O O O O O O Hf Hf O O O Hf Hf O O Hf O Hf O O Hf O O O Hf O O O O Hf Hf O Hf O O O Hf O O O O Hf Hf Eu O O O O Al Al O O Eu O O Al Al Eu Eu O O O O", "tags": "10001001100001100100101100100110101011111001100111110011100001001111001122121112221222121112211211212121222122111212121122221221111222112111212111111111111111111111", "positions_angstrom": [[6.379, 9.026, 10.036], [10.329, 9.98, 5.578], [3.38, 1.358, 6.281], [6.757, 5.049, 8.475], [0.885, 9.445, 9.93], [6.169, 8.656, 5.778], [4.841, 9.188, 7.96], [1.2, 6.32, 12.957], [2.639, 7.734, 10.414], [3.032, 5.545, 5.353], [8.821, 7.913, 5.654], [7.364, 7.682, 6.321], [7.902, 3.769, 6.506], [8.455, 7.415, 10.43], [10.0, 5.996, 12.516], [0.332, 0.782, 6.396], [10.494, 8.426, 7.686], [4.474, 2.002, 9.21], [10.331, 9.633, 8.776], [9.469, 2.91, 8.502], [9.395, 4.082, 10.849], [4.723, 3.605, 9.102], [4.544, 5.937, 10.207], [5.723, 0.934, 9.103], [10.488, 4.592, 6.798], [1.016, 7.548, 5.387], [10.397, 3.324, 9.789], [3.54, 8.05, 6.015], [9.413, 3.357, 6.942], [6.494, 6.379, 17.219], [1.339, 7.9, 13.053], [0.295, 0.471, 8.0], [4.146, 1.801, 10.834], [10.304, 8.426, 6.056], [4.934, 6.303, 17.694], [1.853, 0.997, 5.961], [2.367, 9.32, 10.507], [4.917, 9.446, 17.542], [4.571, 1.253, 12.332], [4.208, 7.477, 12.457], [9.576, 4.309, 12.415], [9.912, 2.078, 6.074], [6.963, 6.157, 6.018], [6.477, 4.479, 11.005], [0.899, 4.522, 9.262], [3.625, 4.202, 6.119], [1.872, 6.428, 7.518], [0.654, 2.178, 10.612], [7.778, 8.439, 9.398], [3.748, 9.958, 9.971], [5.629, 4.82, 9.669], [0.101, 3.436, 13.225], [3.558, 1.579, 7.888], [3.666, 2.724, 5.43], [5.909, 2.029, 12.942], [5.218, 9.892, 9.315], [1.291, 5.666, 14.385], [4.324, 0.111, 5.814], [2.386, 6.914, 6.035], [5.187, 4.408, 6.487], [7.48, 7.823, 7.921], [8.55, 10.001, 14.142], [4.714, 9.126, 6.359], [2.556, 3.998, 7.343], [9.775, 9.772, 15.144], [6.655, 4.943, 12.533], [3.496, 6.652, 11.251], [8.104, 9.328, 17.626], [6.7, 4.818, 6.864], [1.29, 4.928, 7.754], [7.237, 6.446, 12.718], [8.8, 9.707, 9.264], [6.512, 5.276, 23.377], [1.262, 8.03, 21.616], [2.941, 9.056, 13.527], [1.254, 5.303, 21.425], [7.047, 9.865, 14.856], [5.952, 1.168, 18.338], [8.476, 8.786, 13.039], [4.766, 8.032, 21.605], [4.764, 0.057, 21.42], [6.512, 0.026, 23.372], [8.222, 3.085, 18.446], [3.01, 5.278, 23.371], [10.015, 9.15, 21.914], [8.26, 1.313, 23.009], [6.688, 3.202, 15.153], [8.261, 6.562, 23.007], [9.713, 2.292, 17.302], [4.656, 3.565, 17.837], [1.404, 3.62, 17.897], [4.762, 1.315, 23.003], [4.761, 2.781, 21.614], [4.871, -0.169, 19.342], [6.397, 4.396, 19.821], [10.012, 7.715, 23.441], [2.928, 6.418, 19.258], [8.372, 8.365, 19.245], [6.51, 7.718, 23.428], [4.462, 4.995, 19.241], [4.762, 6.567, 22.998], [4.953, 1.651, 15.892], [6.51, 2.467, 23.438], [3.879, 8.235, 15.091], [1.258, 2.778, 21.614], [10.009, 5.273, 23.377], [8.268, 8.027, 21.616], [4.656, 3.139, 14.49], [10.007, 3.897, 21.907], [10.008, 2.465, 23.434], [0.77, 1.483, 16.285], [0.182, 1.455, 18.998], [6.519, 2.909, 17.219], [3.008, 3.898, 21.907], [6.653, 7.249, 15.912], [3.015, 7.717, 23.428], [1.271, -0.249, 19.226], [10.015, 0.025, 23.386], [1.192, 4.61, 16.005], [7.283, 6.798, 18.625], [3.009, 2.466, 23.434], [3.015, 9.15, 21.903], [8.267, 0.051, 21.429], [4.763, 5.302, 21.421], [6.502, 9.212, 19.836], [1.26, 1.314, 23.006], [3.016, 0.026, 23.37], [7.148, 4.892, 17.223], [8.009, 3.987, 13.009], [2.973, 3.656, 15.478], [6.675, -0.173, 16.795], [6.512, 3.898, 21.908], [8.258, 2.774, 21.614], [1.259, 6.564, 23.005], [10.132, 9.184, 19.796], [2.703, 1.328, 19.168], [8.259, 5.301, 21.425], [1.115, 5.572, 19.136], [9.862, 3.928, 16.237], [3.062, 9.29, 19.693], [1.257, 0.055, 21.425], [2.777, 3.939, 19.878], [6.518, 9.15, 21.903], [8.272, 4.938, 19.2], [5.914, 7.989, 13.989], [7.985, 1.406, 16.59], [10.29, 4.013, 19.807], [3.431, 2.085, 13.216], [9.746, 6.501, 19.158], [0.782, -0.204, 15.814], [1.401, 2.714, 19.516], [5.357, 4.766, 13.445], [2.169, 10.135, 11.892], [3.217, 7.842, 17.32], [1.415, 6.185, 17.179], [8.591, 1.042, 13.557], [7.453, 2.347, 13.807], [8.674, 7.316, 12.125], [3.066, 1.98, 17.024], [1.233, 1.595, 12.641], [4.631, 10.208, 12.833], [1.504, 9.57, 17.309], [2.299, 5.689, 11.908], [1.937, -0.079, 14.516]]}, "run_times": ["melt and quench of 2 cells with the learned potential PET-MAD, 64 runs (164 atoms): 2,429 to 6,359 s each on 4 vCPUs (AMD EPYC, Intel Xeon).", "r²SCAN relaxation in VASP, 128 runs (164 atoms): 1,006 to 4,947 s each on 16 vCPUs (AMD EPYC, Intel Xeon).", "HSE06 single point in VASP, 4 runs (164 atoms): 1,212 to 1,855 s each on 16 vCPUs (AMD EPYC)."]}